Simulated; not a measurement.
{"formula": "SrGa2Br4", "space_group": "C2/m", "property": "refractive index and optical absorption", "method": {"name": "r²SCAN+rVV10 by independent particles, moved to HSE06's gap, without excitons, local fields, phonons or spin–orbit coupling", "program": "dft", "known_error": "In our tests on 54 crystals with direct gaps over 1.2 eV, it missed the refractive index measured below the gap by 3% on average, while Abbe numbers were about a quarter too high, and absorption near the edge was often only half the measured."}, "notes": ["The onsets share the error of HSE06's gap. In our tests on 31 oxides and halides of Zn, Cd, Ga, In, Ge, Sn or Sb, HSE06's gap was nearly always narrower than the measured one, by 0.55 eV on average.", "Coordinates of k are in the reciprocal axes of the conventional cell.", "The remaining notes are on the crystal's structure and ground state.", "The gap of a halide in r²SCAN+rVV10 is typically 25 to 35% too narrow, by our tests."], "caution": "The crystal's structure or ground state is in some doubt; see the notes after the results.", "values": {"refractive_index_at_long_wavelengths": 2.21, "electronic_permittivity": 4.87, "refractive_index_at_589_nm": 2.37, "refractive_index_at_589_nm_by_polarisation": {"at 31° from a": 2.18, "at 18° from c": 2.35, "along b": 2.58}, "birefringence_at_long_wavelengths": 0.248, "birefringence_at_589_nm": 0.396, "abbe_number": 8.5, "onset_of_direct_absorption_at_1_per_μm_eV": 3.31, "onset_above_band_gap_eV": 0.22, "onset_of_direct_absorption_at_10_per_μm_eV": 3.39, "direct_absorption_at_589_nm_per_μm": 0, "efficiency_of_an_ideal_solar_cell_0.5_μm_thick_by_direct_absorption_percent": 2.0}, "structure": {"cell": {"a": 16.701, "b": 4.36, "c": 6.186, "beta": 102.86}, "sites": [["Sr", "2a", 0, 0, 0], ["Ga", "4i", 0.2743, 0, 0.3595], ["Br", "4i", 0.1602, 0, 0.8377], ["Br", "4i", 0.4225, 0, 0.6889]], "relaxed_in": "r²SCAN+rVV10", "starting_structure": "a calculated one from the Alexandria database"}, "ground_state": {"method": "r²SCAN+rVV10", "program": "dft", "energy_above_hull_meV_per_atom": 117, "magnetic_order": "none"}, "notes_on_the_results": {"notes": ["Every transition is moved up by 0.42 eV, which makes the least direct gap 3.30 eV, as in HSE06. The band gap in HSE06 is 3.09 eV, and without phonons nothing is absorbed between the two.", "The transition across r²SCAN+rVV10's least direct gap, at a point near k = (0.38, 0, 0.01), is weak: its Kane energy 2|p|²/m is 0.86 eV, as a mean over polarisations. The first transition at that point whose mean Kane energy is 1 eV or more lies 0.57 eV higher. But absorption is strong just above that gap, so the transition across the least direct gap doesn't describe the edge.", "Some polarisation reaches 1 per μm at 3.30 eV, and at 3.48 eV all of them do, a spread of 0.18 eV. The first polarisation lies at 36° from a and the last at 50° from a, 86° apart.", "Up to 10 eV, the mean ε₂, smoothed by 0.1 eV, has peaks of 8.3 at 3.6 eV, 6.1 at 4.5 eV, 6.2 at 5.7 eV and 3.9 at 7.6 eV.", "Sunlight (AM1.5G) offers 1.4 mA/cm² above the band gap of 3.09 eV, of which a film 500 nm thick on a mirror, with no reflection at its front, absorbs 0.8 by direct transitions. With only the radiative loss of a perfect absorber with that gap, a film's efficiency would be 2.0%.", "The remaining notes are on the crystal's structure and ground state.", "The crystal's relaxation moved far from the starting structure."]}, "run_times": {"this_property": ["HSE06 single point with band energies (7 atoms, 48 k-points, bands at 11 k-points): 22 s on 16 vCPUs (Intel Xeon).", "r²SCAN+rVV10 single point with independent-particle optics (7 atoms, 80 k-points, 40-point k-mesh for the optics, 76 bands, k·p interpolation between the k-points): 41 s on 4 vCPUs (Intel Xeon).", "r²SCAN+rVV10 single point with independent-particle optics (7 atoms, 80 k-points, 1 k-point for the optics, 22 empty bands): 25 s on 4 vCPUs (Intel Xeon).", "Together these used 10 vCPU-minutes."]}}